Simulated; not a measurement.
{"formula": "C5H4BaN2O5", "space_group": "P-1", "property": "relaxed structure and formation energy", "method": {"name": "r²SCAN+rVV10", "program": "dft", "known_error": "On molecular and organic crystals with hydrogen in our tests, none with a Hubbard U, it put 14 formation energies 0.1 eV per atom below their measured enthalpies, and made volumes 5% too small, on average. Its competing phases and elements may have used any of our builds. Put on one zero, their energies agreed within 0.13 meV per atom in nine of ten, but about one magnetic run in fifty ended in another state."}, "notes": ["DFT took every step of the relaxation. No distortion of lower symmetry was looked for, except any that an order of spins or orbitals brings, so the crystal may be unstable against one.", "The hull is built from a list of measured and predicted phases of these elements, in the same method. Most of those were relaxed by a learned potential and then loosely by DFT, which in a few left the potential's cell as it was.", "The formation energy leaves out zero-point energy, which matters with so much hydrogen, and in our tests those of compounds rich in N–H bonds lay 0.06 to 0.19 eV per atom below their measured enthalpies.", "An organic compound can lie far above the hull and still keep, since its bonds change only over high barriers.", "The groups are judged by their atoms' distances, and leave out bonds to metals.", "A label such as Ba1 counts that element's sites, in the structure's order.", "The formation energy is relative to bcc Ba, graphite, O₂ molecules, N₂ molecules and H₂ molecules.", "Our list of phases has no other structure of this formula, so none was compared.", "The gap in r²SCAN+rVV10 is typically 20 to 30% too narrow, by our tests."], "caution": "Some of these results are doubtful; see the notes after them.", "structure": {"cell": {"a": 6.972, "b": 9.753, "c": 11.356, "alpha": 75.06, "beta": 74.82, "gamma": 86.28}, "sites": [["Ba", "2i", 0.1177, 0.3195, 0.1549], ["Ba", "2i", 0.3838, 0.5575, 0.3526], ["C", "2i", 0.0509, 0.2573, 0.4933], ["C", "2i", 0.1525, 0.6711, 0.0816], ["C", "2i", 0.1665, 0.1268, 0.4859], ["C", "2i", 0.1809, 0.0125, 0.5862], ["C", "2i", 0.1907, 0.8257, 0.0502], ["C", "2i", 0.2653, 0.9218, 0.9363], ["C", "2i", 0.2773, 0.0503, 0.9679], ["C", "2i", 0.2928, 0.9133, 0.5307], ["C", "2i", 0.3488, 0.7695, 0.5928], ["C", "2i", 0.3604, 0.1871, 0.881], ["O", "2i", 0.0612, 0.7368, 0.4013], ["O", "2i", 0.0698, 0.3562, 0.3933], ["O", "2i", 0.1344, 0.6168, 0.9957], ["O", "2i", 0.1421, 0.6018, 0.1931], ["O", "2i", 0.2288, 0.4485, 0.617], ["O", "2i", 0.2746, 0.7312, 0.711], ["O", "2i", 0.3466, 0.2965, 0.9231], ["O", "2i", 0.4428, 0.1847, 0.7685], ["O", "2i", 0.4604, 0.6966, 0.5267], ["O", "2i", 0.4808, 0.4168, 0.1555], ["N", "2i", 0.1625, 0.8983, 0.1406], ["N", "2i", 0.2119, 0.035, 0.0931], ["N", "2i", 0.2644, 0.1012, 0.3745], ["N", "2i", 0.3392, 0.9714, 0.4044], ["H", "2i", 0.117, 0.8554, 0.2361], ["H", "2i", 0.1209, 0.0026, 0.6856], ["H", "2i", 0.1221, 0.5195, 0.6225], ["H", "2i", 0.1558, 0.3599, 0.6489], ["H", "2i", 0.3092, 0.9, 0.8446], ["H", "2i", 0.4229, 0.9257, 0.3354], ["H", "2i", 0.449, 0.4976, 0.898], ["H", "2i", 0.4161, 0.6433, 0.8116]], "relaxed_in": "r²SCAN+rVV10", "before_relaxation": {"source": "a measured one from the Crystallography Open Database", "space_group": "P-1", "cell": {"a": 7.107, "b": 9.78, "c": 11.431, "alpha": 74.69, "beta": 73.39, "gamma": 85.29}, "sites": [["Ba", "2i", 0.1158, 0.32, 0.1566], ["Ba", "2i", 0.3816, 0.5545, 0.3511], ["C", "2i", 0.0517, 0.2602, 0.4906], ["C", "2i", 0.1515, 0.6749, 0.0824], ["C", "2i", 0.1665, 0.1281, 0.4843], ["C", "2i", 0.1787, 0.0133, 0.5831], ["C", "2i", 0.1915, 0.8264, 0.0495], ["C", "2i", 0.2643, 0.9227, 0.9394], ["C", "2i", 0.2732, 0.0508, 0.9709], ["C", "2i", 0.2918, 0.9137, 0.5276], ["C", "2i", 0.3445, 0.7689, 0.5888], ["C", "2i", 0.3626, 0.1881, 0.8833], ["O", "2i", 0.0672, 0.734, 0.4041], ["O", "2i", 0.0767, 0.36, 0.3931], ["O", "2i", 0.1323, 0.6217, 0.9955], ["O", "2i", 0.1428, 0.6045, 0.1894], ["O", "2i", 0.2396, 0.4388, 0.6183], ["O", "2i", 0.2681, 0.7293, 0.7059], ["O", "2i", 0.3443, 0.2946, 0.9273], ["O", "2i", 0.4437, 0.1871, 0.7717], ["O", "2i", 0.4597, 0.6967, 0.522], ["O", "2i", 0.4791, 0.4061, 0.1583], ["N", "2i", 0.1614, 0.8973, 0.1414], ["N", "2i", 0.2102, 0.0357, 0.0937], ["N", "2i", 0.2646, 0.1045, 0.3719], ["N", "2i", 0.3391, 0.9732, 0.4028], ["H", "2i", 0.1074, 0.8706, 0.2256], ["H", "2i", 0.1289, 0.0177, 0.6833], ["H", "2i", 0.1385, 0.5057, 0.6474], ["H", "2i", 0.1954, 0.3558, 0.6557], ["H", "2i", 0.2808, 0.9415, 0.85], ["H", "2i", 0.3836, 0.922, 0.3556], ["H", "2i", 0.4058, 0.5474, 0.899], ["H", "2i", 0.4616, 0.6709, 0.7908]]}}, "values": {"formation_energy_eV_per_atom": -0.986, "energy_above_hull_meV_per_atom": 152, "cohesive_energy_eV_per_atom": 5.34, "band_gap_eV": 3.99, "gap_is_direct": true, "least_direct_gap_eV": 3.99, "density_g_per_cm3": 2.85, "volume_Å3_per_atom": 10.59, "magnetic_order": "none", "covalent_groups_of_non_metals_per_formula_unit": {"C5H2N2O4": 1, "H2O": 1}, "dimensions_of_bonding": 3, "is_polar": false, "nearest_neighbours_Å": {"O–H": 0.97, "N–H": 1.03, "C–H": 1.08, "C–O": 1.25, "N–N": 1.33, "C–N": 1.35, "Ba–O": 2.7}, "neighbours": {"Ba1": "7 O at 2.70 to 2.99 Å and 2 N at 3.02 and 3.18 Å", "Ba2": "10 O at 2.72 to 3.21 Å [1 more O at 3.66 Å]", "C1, C2, C9 and C10": "2 O at 1.25 to 1.27 Å (124 to 126° apart) and 1 C at 1.47 to 1.49 Å", "C3, C5, C7 and C8": "1 N at 1.35 to 1.36 Å and 2 C at 1.38 to 1.49 Å", "C4 and C6": "1 H at 1.08 Å and 2 C at 1.38 to 1.40 Å (C–C–C 105°)", "O1, O6 and O8": "1 C at 1.26 to 1.27 Å and 1 Ba at 2.72 to 2.79 Å", "O2, O3, O4 and O9": "1 C at 1.25 to 1.27 Å and 2 Ba at 2.70 to 2.99 Å", "O5 and O10": "2 H at 0.97 to 0.99 Å (103 to 104° apart) and 2 Ba at 2.76 to 2.85 Å (Ba–O–Ba 89 to 103°)", "O7": "1 C at 1.27 Å and 2 Ba at 2.75 and 3.21 Å", "N1 and N4": "1 H at 1.03 Å, 1 N at 1.33 Å and 1 C at 1.36 Å (N–N–C 112 to 113°)", "N2 and N3": "1 N at 1.33 Å, 1 C at 1.35 Å (N–N–C 105°) and 1 Ba at 3.02 to 3.18 Å", "H1 and H6": "1 N at 1.03 Å, facing 1 O at 1.84 to 1.89 Å (N–H···O 166 to 170°)", "H2 and H5": "1 C at 1.08 Å", "H3": "1 O at 0.98 Å, facing 1 O at 1.76 Å (O–H···O 170°)", "H4 and H7": "1 O at 0.97 Å, facing 1 O at 2.06 to 2.10 Å (O–H···O 136 to 151°)", "H8": "1 O at 0.99 Å, facing 1 O at 1.73 Å (O–H···O 161°)"}, "shortest_distances_of_other_pairs_Å": {"Ba–C": 3.32, "Ba–Ba": 3.97}, "lowest_mixture_of_other_formulas": [{"formula": "BaCO3", "space_group": "Pnma", "share_of_atoms": 0.294, "formation_energy_eV_per_atom": -2.494, "structure_is_from": "the Materials Project"}, {"formula": "NH4HCO3", "space_group": "Pccn", "share_of_atoms": 0.294, "formation_energy_eV_per_atom": -0.965, "structure_is_from": "the Materials Project"}, {"formula": "C", "share_of_atoms": 0.191}, {"formula": "NH4CH2O2N", "space_group": "Ibam", "share_of_atoms": 0.162, "formation_energy_eV_per_atom": -0.731, "structure_is_from": "the Materials Project"}, {"formula": "N2", "space_group": "P4_2/mnm", "share_of_atoms": 0.059, "formation_energy_eV_per_atom": -0.047, "structure_is_from": "the Materials Project"}], "energy_above_that_mixture_meV_per_atom": 152}, "measured": ["The calculation began from the structure of COD 4319388 (Inorganic Chemistry, 2001, doi:10.1021/ic001012o)."], "notes_on_the_results": {"notes": ["Through its 7 O and 2 N, Ba1 shares a face with 1 Ba, an edge with 1 Ba, and a corner with 1 Ba. Through its 10 O, Ba2 shares faces with 2 Ba, and a corner with 1 Ba. That count leaves out C.", "Started from a learned potential's guess instead, DFT ends with 12 of the 68 atoms over 0.15 Å from the places that are given, by up to 0.85 Å for H, in a cell that is strained by up to 2%. That is 66 meV lower for all 68 atoms together.", "No moments survive from a start with parallel spins.", "The band gap is direct, at the zone-boundary point k = (0.5, 0.5, 0.5). The valence bands are as high at a point near k = (0.43, 0.18, 0.61), to within 0.01 eV. Here k is in the reciprocal axes of the conventional cell."]}, "run_times": {"relaxation_and_ground_state": ["The learned potential PET-MAD, first guess at the structure, which DFT may not use (68 atoms): 1.8 min on 4 vCPUs (AMD EPYC).", "r²SCAN+rVV10 single point, 4 runs (68 atoms): from 20 s (18 k-points, spin-polarised) to 25 s (60 k-points) on 16 vCPUs (AMD EPYC), summing to 90 s.", "r²SCAN+rVV10 relaxation, 3 runs (68 atoms): from 24 s (12 k-points, 8 steps) to 29 s (18 k-points, 8 steps) on 16 vCPUs (AMD EPYC), summing to 79 s.", "r²SCAN+rVV10 single point with band energies, 2 runs (68 atoms, 18 k-points): 32 s (bands at 45 k-points) and 53 s (bands at 87 k-points) on 16 vCPUs (AMD EPYC).", "Together these used 75 vCPU-minutes."]}}